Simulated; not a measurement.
{"material": "amorphous Ge₃₄Te₅₃Se₁₃", "nominal_atomic_percent": {"Ge": 34.0, "Se": 13.0, "Te": 53.0}, "how_its_cells_were_made": "A learned potential (a NEP) cooled 6 melts of about 100 atoms (starting temperature 1200 K) at 0.7 K/ps, under 0.3 GPa, and another, PET-MAD, annealed them. VASP, in r²SCAN+rVV10 without spin, then relaxed each glass's atoms and volume at 0 K. The melts were cooled under a load, which was chosen to bring six trial glasses near their measured densities. So fast a quench leaves more disorder than a real glass has, and the composition may really crystallise or unmix.", "cell": "Number 4 of 6. One cell's values scatter about the glass's.", "atoms_in_the_cell": {"Ge": 34, "Se": 13, "Te": 53}, "structure": {"method": "A learned potential's quench, last relaxed in r²SCAN+rVV10 by our DFT code.", "cubic_cell_side_angstrom": 14.836, "positions_angstrom": {"Ge": [[4.84, 0.77, 4.82], [0.7, 14.6, 3.16], [11.45, 12.36, 4.48], [6.83, 14.35, 11.33], [0.38, 4.76, 12.34], [7.59, 4.1, 0.87], [13.14, 14.35, 6.95], [3.57, 10.71, 4.63], [8.02, 8.04, 1.1], [13.79, 8.4, 2.34], [6.6, 7.78, 12.57], [6.69, 14.1, 8.62], [3.1, 7.59, 3.07], [8.55, 11.8, 2.87], [12.9, 6.27, 5.35], [11.91, 1.48, 2.38], [11.08, 13.52, 8.09], [2.94, 0.98, 12.89], [5.27, 2.13, 2.85], [7.22, 1.84, 14.51], [14.49, 1.29, 14.66], [11.67, 6.23, 7.52], [0.17, 7.45, 8.08], [1.92, 7.48, 14.5], [2.16, 11.01, 1.28], [11.09, 4.06, 8.58], [10.9, 6.32, 1.83], [13.11, 1.82, 6.09], [8.12, 14.45, 2.73], [9.58, 14.48, 11.19], [7.66, 5.75, 9.05], [4.74, 7.49, 10.06], [1.6, 9.09, 11.14], [4.66, 10.35, 8.38]], "Se": [[14.08, 1.86, 3.88], [1.77, 9.16, 4.42], [12.94, 8.54, 4.58], [3.28, 12.36, 2.89], [12.79, 7.74, 8.94], [9.31, 4.4, 10.13], [4.71, 8.09, 7.67], [12.17, 7.96, 0.63], [9.23, 7.46, 3.06], [7.9, 5.74, 6.68], [6.71, 1.82, 12.2], [0.41, 8.81, 13.22], [10.87, 11.02, 2.65]], "Te": [[12.39, 4.81, 3.28], [1.78, 6.68, 10.03], [13.93, 12.61, 5.18], [2.83, 5.36, 13.4], [1.84, 1.4, 1.23], [6.74, 12.59, 13.27], [5.57, 9.1, 4.28], [14.73, 12.44, 13.09], [10.47, 14.78, 4.19], [4.35, 0.72, 8.75], [4.36, 5.6, 4.8], [12.58, 2.5, 10.1], [10.05, 4.55, 0.1], [14.83, 10.72, 9.9], [7.61, 8.21, 10.07], [2.41, 0.22, 5.39], [10.77, 2.99, 6.18], [0.32, 0.33, 12.23], [0.74, 6.5, 1.9], [0.14, 2.64, 7.8], [0.98, 9.83, 7.48], [10.33, 11.44, 6.68], [13.58, 3.64, 14.29], [9.49, 12.55, 13.69], [5.88, 2.38, 6.62], [0.46, 5.62, 6.21], [2.51, 12.33, 13.88], [10.86, 1.75, 12.22], [7.15, 10.48, 1.09], [5.44, 4.66, 9.95], [3.92, 13.96, 11.04], [11.57, 12.75, 10.53], [6.82, 5.09, 12.36], [3.82, 9.05, 0.6], [12.99, 14.28, 0.95], [3.2, 3.79, 2.97], [6.9, 14.29, 5.73], [0.33, 14.7, 8.51], [6.03, 6.32, 0.92], [9.59, 7.63, 6.81], [9.4, 0.58, 0.41], [7.66, 10.66, 5.16], [3.77, 4.23, 7.16], [14.38, 10.85, 1.67], [1.95, 2.85, 11.11], [9.23, 0.49, 8.55], [9.21, 7.88, 13.55], [5.35, 0.47, 0.86], [3.58, 12.2, 6.79], [4.01, 10.23, 11.0], [10.2, 10.32, 12.21], [7.6, 3.2, 3.33], [7.0, 11.45, 9.05]]}}, "density": {"method": "The volume that VASP's r²SCAN+rVV10 gave after the learned potential's quench.", "known_error": "It was about 4% under the measured density in 32 chalcogenide glasses and films.", "g_per_cm3": 5.22}, "thermal_conductivity": {"method": "Calculated by the harmonic theory of Allen and Feldman, in r²SCAN+rVV10 without spin, by our plane-wave PAW DFT code. That relaxed the cell's atoms again at its volume, to 0.003 eV/Å, and found its force constants by perturbation theory, at 300 eV and Γ. They were interpolated to 4×4×4 wavevectors, with the long-ranged forces of the Born charges. A mode's diffusivity sums its couplings to the others by the heat flux, and we gave that sum's delta function a Gaussian's standard deviation of 0.31 meV, which is four spacings of the lower half of the modes. The modes have Bose–Einstein statistics, and the structure is frozen at every temperature. Anharmonicity, the long free paths of sound waves, any electrons' heat and a film's interfaces are left out.", "known_error": "It usually reads low, and it failed its check on changes. For about 35 chalcogenide glasses and films at room temperature, it gave a median of about 0.75 of the measured value, and 0.6 to 1.15 for eight in ten. Most bulk selenides read about 0.7, as did Ge₂Sb₂Te₅, the best-measured film, while one laboratory's films and two Te-rich glasses mostly read high. It followed the changes among bulk Ge–Ga–Se glasses, but among like tellurides it did worse than assuming none. Other temperatures are unchecked, and many such glasses soften or crystallise below 600 K.", "at_300_k_w_per_m_k": 0.145, "along_x_y_and_z_at_300_k_w_per_m_k": [0.128, 0.137, 0.171], "by_temperature_w_per_m_k": {"100 K": 0.135, "150 K": 0.141, "200 K": 0.143, "250 K": 0.145, "300 K": 0.145, "400 K": 0.146, "500 K": 0.146, "600 K": 0.146}}, "dielectric_response": {"method": "Perturbation theory in r²SCAN+rVV10 by our DFT code, on one shifted k-point, with the ions' part from the harmonic modes at Γ. One soft mode can dominate that part in a cell.", "known_error": "These weren't checked against measurements, and defect levels in a quenched cell's gap can inflate them. In 99 chalcogenide cells the electronic constant was a median 6% above that of a method in VASP, and the static one 9%. In this cell, the program warned that the k-points may be too few for this response.", "electronic_dielectric_constant": 15.7, "static_dielectric_constant": 25.7, "mean_born_charges_e": {"Ge": 2.28, "Se": -1.82, "Te": -1.02}}, "run_times": ["r²SCAN+rVV10 relaxation, perturbation theory with a field and Allen–Feldman sums in our DFT code (100 atoms): 2,890 s on 16 vCPUs (AMD EPYC)."]}